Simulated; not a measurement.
{"fragment": "SiHCl3", "formula": "SiHCl3", "covered_by": "Cl*, 10 in the cell, or 6.3 a nm²", "face": "PtSi(011)", "about": "Part of a network of reactions for the thermal atomic layer deposition of PtSi on itself. The slab was cut from the crystal at rev-vdW-DF2's lattice (a = 5.657, b = 3.626, c = 5.967 Å), and is 8.2 Å thick, with its lowest 50% of atoms held and Si outermost. In rev-vdW-DF2 it had the lowest surface energy of 37 endings of 9 low-index faces that aren't polar, each in its smallest cell, at chemical potentials midway between those of the film's equilibria with its two neighbouring solids. In rev-vdW-DF2's tests of this slab with Cl, CO and an adatom, a finer k-mesh than the energies' moved an energy of adsorption by up to 0.02 eV (1.4%), and more held layers by 0.11 eV (9.7%), where the percentages are of those energies' mean size.", "method": "Plane-wave PAW DFT in our DFT code. rev-vdW-DF2 made the structures and vibrations, from starts that learned potentials proposed, and r²SCAN+rVV10, optB88-vdW and RPBE are single points on those structures. optB88-vdW is close kin to rev-vdW-DF2, so their agreement shows little. RPBE has no dispersion, so it binds large fragments too weakly, to the slab and to each other. A star marks what is adsorbed. Energies are electronic, with no zero-point energy unless they say so. PET-MAD ran with D3 dispersion. The slab is Pt48Si48, with its lowest 48 atoms held, in a cell of 1.58 nm² by 27.5 Å, with a dipole correction. Its k-mesh is 2×2 shifted for structures and 2×2 shifted for energies, which are extrapolated from a Gaussian smearing of 0.2 eV. Each energy had a search for lower electronic states. rev-vdW-DF2's also tested for a magnet, and the other methods have spin only where it found one. In a bond or a structure the slab's atoms are marked (s) and the layer's (l), and z is from the slab's highest atom under the layer alone. Atoms count as bonded within 1.22 times the sum of their covalent radii plus 0.1 Å, and hollows of different stacking aren't told apart. Wavenumbers are with the slab held still, so by the reduced mass the stretch of a bond to one of its atoms is too low, by up to about half where that atom is much the lighter. The layer is held still too, so the stretch of a heavy atom's bond to one of its light atoms can be several times too low. The layer's copies are spectators, and whatever the equation names is added to them. Every structure has that same count, which stay whole on the slab but are arranged anew, and its energy is taken against the layer alone, as its own search arranged it, which needn't be the lowest way. What is added can squeeze the spectators into the rest of a small cell, which can cost more than on a wide face at this coverage. Only a metal atom that is added, bare or in a complex, may bond to spectators, and not if one of its ligands is their like. Any other bond to one counts as another species, and so as another step. Whether such a layer would form, or last at a process's temperature, isn't tested here.", "the_layer_alone_in_rev-vdW-DF2": {"copies_by_their_bonds": {"Cl to 1 Si": 8, "Cl to 1 Pt and 1 Si": 2}}, "known_errors": ["Against 9 binding energies of H, O and small molecules on Ru, Rh and Ir, derived from measurements, the mean absolute error was 0.33 eV (29% of the mean size) in rev-vdW-DF2, 0.49 (43%) in r²SCAN+rVV10, 0.33 (29%) in optB88-vdW and 0.29 (25%) in RPBE. In rev-vdW-DF2, all of them were too strong. RPBE's error is mostly that of NH₃ and two alkanes, which it binds too weakly or not at all. In rev-vdW-DF2, 7 differences between them of over 0.2 eV (0.61 on average) were 25% off, and 100% had the right sign. So rev-vdW-DF2 missed our pass mark (0.2 eV and 25%, with differences under 50% off and 85% right in sign). Trends between faces are barely tested. No measured case had a halogen, a precursor or a large ligand, or was on Mo or a compound.", "That check is of clean faces. Among spectators only two values were checked, water's binding among O on Ru and CO's barrier to burning among O on Rh (with 0.44 of a layer, against the measured 0.5), and the mean absolute error was 0.18 eV (20% of the mean size) in rev-vdW-DF2, 0.33 (37%) in r²SCAN+rVV10, 0.18 (21%) in optB88-vdW and 0.27 (30%) in RPBE. These are too few for a pass.", "A lower arrangement may exist. A fragment that is no step's reactant has seldom had such a start.", "Of 161 random states and tops on covered faces, a search twice as long from another seed found one lower by over 0.1 eV for 29 (18%), by 1.12 eV at most, and only a higher one for 25. It found one for 1 of the 2 that had none.", "In 14 random cases with no spin in the narrower cells, VASP's r²SCAN+rVV10 gave the saddles' heights over their two ends within 0.008 eV of this program's on average (1.0% of their mean size), and 0.04 eV at worst."], "search": "The learned potential PET-MAD relaxed 112 starts, and then 64 changes to the lowest. The starts brought the free molecule down onto the layer or into a hole in it, or took its poses from the clean face, so a lower form may lie behind a barrier. Some were set aside, as it left the surface (1 start). Another learned potential relaxed the lowest again. DFT relaxed 4 of the proposed structures.", "reaction": "SiHCl3(g) → SiHCl3*", "its_energy_eV": {"covered": {"rev-vdW-DF2": -0.31, "r²SCAN+rVV10": -0.35, "optB88-vdW": -0.45, "RPBE": 0.24, "range": "0.69 eV, 204% of their mean size (0.14 eV without RPBE)", "signs": "differ, but only by RPBE's"}, "clean": {"rev-vdW-DF2": -0.37, "r²SCAN+rVV10": -0.42, "optB88-vdW": -0.49, "RPBE": 0.23}}, "rise_from_the_clean_face_eV": {"rev-vdW-DF2": 0.06, "r²SCAN+rVV10": 0.07, "optB88-vdW": 0.04, "RPBE": 0.01, "range": "0.06 eV, of values near zero (0.03 eV without RPBE)", "signs": "too near zero to tell"}, "in_rev-vdW-DF2": {"bonded": "it lies clear of the slab", "bonded_on_the_clean_face": "no bond to the slab", "bonds_to_the_slab_Å": "none, and the nearest contact is 3.62 Å", "own_bonds_Å": {"Cl1–Si2": 2.05, "Si2–H3": 1.48, "Si2–Cl4": 2.05, "Si2–Cl5": 2.05}, "bader_charge_e": -0.0, "bader_charges_e": {"Cl1": -0.73, "Si2": 2.8, "H3": -0.62, "Cl4": -0.73, "Cl5": -0.73}, "work_function_eV": {"the_layer_alone": 5.53, "with_it": 5.7}, "wavenumbers_cm-1": "13 21 32 34 49 60 167 169 236 465 565 566 769 775 2235", "to_the_nearest_spectators_Å": ["Cl4–Cl(l) 3.61", "Si2–Cl(l) 3.62", "Si2–Cl(l) 3.76"], "structure_Å": "Cl1 0.00 0.00 4.12; Si2 -1.93 -0.53 3.72; H3 -2.17 -0.48 2.26; Cl4 -3.18 0.77 4.68; Cl5 -2.29 -2.43 4.40; Cl(l) -5.01 0.49 1.58; Cl(l) 0.16 -2.63 1.64; Cl(l) -1.59 2.57 1.61"}, "run_times": ["a search for a fragment's layers with the learned potential PET-MAD (120 atoms): 2,849 s on 16 vCPUs (AMD EPYC).", "anneals by molecular dynamics, and relaxations with a learned potential, and not DFT (106 atoms): 111 s on one shared H100.", "relaxations with a learned potential, and not DFT, 2 runs (106 to 111 atoms): 1 to 2 s each on one shared H100.", "rev-vdW-DF2 relaxation of a slab in our DFT code, 8 runs (106 to 111 atoms): 118 to 699 s each on 16 vCPUs (AMD EPYC, Intel Xeon).", "rev-vdW-DF2 single point on a slab in our DFT code, with a search for lower electronic states, 4 runs (106 to 111 atoms): 56 to 606 s each on 16 vCPUs (AMD EPYC, Intel Xeon).", "a search for a fragment's poses with the learned potential PET-MAD (101 atoms): 455 s on 16 vCPUs (AMD EPYC).", "a search for a fragment's poses among spectators with the learned potential PET-MAD (111 atoms): 642 s on 16 vCPUs (AMD EPYC).", "r²SCAN+rVV10 single point on a slab in our DFT code, with a search for lower electronic states, 2 runs (106 to 111 atoms): 271 to 561 s each on 16 vCPUs (AMD EPYC, Intel Xeon).", "optB88-vdW single point on a slab in our DFT code, with a search for lower electronic states, 2 runs (106 to 111 atoms): 74 to 101 s each on 16 vCPUs (AMD EPYC, Intel Xeon).", "RPBE single point on a slab in our DFT code, with a search for lower electronic states, 2 runs (106 to 111 atoms): 31 to 40 s each on 16 vCPUs (AMD EPYC).", "rev-vdW-DF2 force constants of an adsorbate by finite differences in our DFT code (111 atoms): 606 s on 16 vCPUs (AMD EPYC)."]}